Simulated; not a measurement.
{"formula": "Sr4Se3S", "space_group": "R-3m", "property": "point defect", "of": {"defect": "Br on Se's site", "site": ["Se", "6c", 0, 0, 0.2486]}, "method": {"name": "HSE06 supercell at one k-point, with the atoms held where r²SCAN+rVV10 left them after a search in PBEsol, and corrected for its size", "program": "VASP 6.6.1, with our DFT code for the band gap and the permittivities, and pydefect 0.10.1 for the correction"}, "notes": ["Only the nearest neighbours are listed, so longer bonds may be left out.", "The remaining notes are on the crystal's structure and ground state.", "The gap in r²SCAN+rVV10 is typically 20 to 30% too narrow, by our tests."], "caution": "Some of these results are doubtful; see the notes after them.", "values": {"host_band_gap_eV": 3.09, "stable_charges": [1, 0], "transition_levels": [{"charges": "+1/0", "above_valence_band_eV": 3.04, "below_conduction_band_eV": 0.05, "kind": "shallow donor"}]}, "structure": {"cell": {"a": 4.373, "c": 42.869}, "sites": [["Sr", "6c", 0, 0, 0.127], ["Sr", "6c", 0, 0, 0.3757], ["Se", "3a", 0, 0, 0], ["Se", "6c", 0, 0, 0.2486], ["S", "3b", 0, 0, 0.5]], "relaxed_in": "r²SCAN+rVV10", "starting_structure": "a calculated one from the Materials Project"}, "ground_state": {"method": "r²SCAN+rVV10", "program": "our DFT code", "energy_above_hull_meV_per_atom": 4, "magnetic_order": "none"}, "notes_on_the_results": {"notes": ["Charges from +1 to −1 were calculated, in a supercell of 56 atoms whose images lie 11.6 Å apart. There, at one mean-value k-point, away from Γ, VASP relaxed ten defect structures with PBEsol, and then, with r²SCAN+rVV10, the best at each charge that the defect held. A relaxation stops, often at its first step in the second functional, once it is predicted to gain under 4 meV more in the first or 8 meV in the second, and that gain is counted. One that runs out of steps may have up to 50 meV left. The size correction (after Kumagai and Oba) uses a static permittivity of 10.2. Of two sites it is on the one that is lowest at a charge of +1, by 0.00 eV in PBEsol. Its other charges were started only there, and on another site its levels may differ.", "VASP then ran HSE06 on two of the defect's structures and on the perfect cell, with the atoms held. Those are the states that were stable in r²SCAN or might become so, and the hybrid hasn't tested any other charge. The valence-band top is the perfect cell's highest level, moved by r²SCAN's step from its k-point to the true top, and the gap of 3.1 eV is HSE06's by our DFT code.", "As the Fermi level rises through the gap, the defect's charge goes from +1 to 0. (+1/0) is shallow: no deeper state of its electron was found, and a hydrogen-like model with a calculated band mass of 0.39 free-electron masses binds it by roughly 0.051 eV. No negative state was found to be stable in the gap.", "Counting from the valence-band top, the study from r²SCAN+rVV10's energies, in the same gap, has (+1/0) shallow, about 0.051 eV from the conduction-band bottom by a hydrogen-like model.", "At a charge of +1, it has 6 Sr at 3.23 Å, where Se had 6 Sr at 3.11 Å.", "In HSE06 some of the charge is in a band at a charge of 0, so that state is left out.", "At a charge of −1 the extra electrons spread widely from each of the search's usual starting structures that settled in PBEsol, whose conduction band lies too low. So three distorted starting structures were relaxed again at a k-point where that band lies 0.22 eV higher. None gave a settled structure with those electrons localised in the gap. A DX centre isn't ruled out.", "These further numbers aren't settled. A state at a charge of 0 isn't counted, since some of the charge is in a band. If it is counted, then by HSE06's own states, at +1 and 0, (+1/0) lies 0.24 eV inside the conduction band. The energy of so spread an electron depends on the cell. At its one k-point, the perfect crystal's lowest empty level lies 0.49 eV above the conduction-band bottom, and the electron gains up to 0.08 eV by exchange with itself.", "A shallow level's depth isn't the hybrid's own, since the model takes its mass and permittivity from the study in r²SCAN. HSE06 often makes so wide a gap too narrow, by a few tenths of an eV or, in the widest, by over 2 eV, so levels may lie further from one edge or both than is given, and one just inside the true gap may be missed."], "on_the_method": {"known_error": "Twenty donors' levels were 0.13 eV from measured ones on average, but the eight deeper than 0.1 eV were 0.3 off and the worst 1.2."}}, "run_times": {"this_property": ["Our DFT code, r²SCAN single point, 2 runs (8 atoms): 5 s (49 k-points) and 12 s (196 k-points) on 4 vCPUs (AMD EPYC).", "Our DFT code, r²SCAN single point with band energies, 2 runs (8 atoms, 49 k-points): 9 s (bands at 9 k-points) and 11 s (bands at 41 k-points) on 4 vCPUs (AMD EPYC).", "Our DFT code, HSE06 single point with band energies (8 atoms, 49 k-points, bands at 1 k-point): 26 s on 16 vCPUs (AMD EPYC).", "Our DFT code, r²SCAN single point with band energies (8 atoms, 100 k-points, bands at 4 k-points): 16 s on 4 vCPUs (Intel Xeon).", "Our DFT code, r²SCAN DFPT Γ-point phonons, permittivity and Born charges with their ground state (8 atoms, 49 k-points, further k-points of its own for the field's response): 14 s on 16 vCPUs (AMD EPYC).", "pydefect, finite-size charge corrections, 10 runs: 2 to 3 s each on 4 vCPUs, summing to 26 s.", "Its runs, timed or not, include those on the perfect crystal, and the semilocal search for the defect's structures."]}}